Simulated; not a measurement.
{"formula": "HfFe2", "space_group": "P6_3/mmc", "property": "magnetic ground state among collinear orders", "method": {"name": "r²SCAN", "program": "dft", "known_error": "On metals of V to Ni other than oxides and halides in our tests, it told rightly whether a magnet has a net moment or is an antiferromagnet in 82 of 96, made strong magnets' net moments 14% too large on average, and gave moments to 13 of 22 that have no magnetic order. Its competing phases and elements may have used one too. Put on one zero, their energies agreed within 0.13 meV per atom in nine of ten, but about one magnetic run in fifty ended in another state."}, "notes": ["The moments are spins alone, and a site's is that within a sphere whose radius is about 0.4 of its atom's shortest bond.", "A label such as Fe1 counts that element's sites, in the structure's order.", "The values with spin–orbit coupling rest on a further run, with no atom moved and the spins started along c. All the others leave it out.", "The polarisation is averaged over about 0.1 eV.", "Moments that are too large can reverse the polarisation's sign, as they do in iron.", "r²SCAN puts the magnetic metals Cr, Fe and Co too low in energy beside many of their compounds, so one that has been made can seem unstable, most of all where that element is among its competing phases.", "In our tests r²SCAN made most magnetic metals' net moments too large, a few by over half. A weak moment can be several times too large, and even a large one may not be real."], "caution": "Some of these results are doubtful; see the notes after them.", "values": {"magnetic_order": "ferrimagnetic", "kind_of_order_is_decided_in_this_method": true, "net_moment_μB_per_formula_unit": 3.68, "magnetisation_T": 0.98, "site_moments_μB": {"Hf": -0.59, "Fe1": 2.56, "Fe2": 2.47}, "spin_polarisation_at_fermi_level_percent": 15, "with_spin_orbit": {"sizes_of_spin_moments_μB": {"Hf": 0.58, "Fe": 2.49}, "net_spin_moment_μB_per_formula_unit": 3.67}, "without_it_on_the_same_k_points": {"sizes_of_spin_moments_μB": {"Hf": 0.59, "Fe": 2.49}, "net_spin_moment_μB_per_formula_unit": 3.66}, "list_of_orders": [{"order": "parallel spins on Fe1 and Fe2 with Hf opposed", "energy_meV_per_magnetic_atom": 0}, {"order": "spins opposed in 2/3 of the Fe2–Fe2 pairs at 2.48 Å and none of the Fe1–Fe2 pairs at 2.49 Å", "energy_meV_per_magnetic_atom": 146}, {"order": "spins opposed in none of the Fe2–Fe2 pairs at 2.48 Å and half of the Fe1–Fe2 pairs at 2.49 Å", "energy_meV_per_magnetic_atom": 156}]}, "measured": ["The measured magnetic order is ferromagnetic (quoted by Rawat et al., arXiv:1209.3177, 2012).", "A real order can be non-collinear, or repeat over a longer distance than any of the few arrangements that are calculated.", "Measured on HfFe2 (Fd-3m): net moment 1.12 μB/atom (at 4.2 K).", "Measured on HfFe2 (MgCu2 type, Fd-3m): saturation moment per atom 0.973 μB.", "Measured on HfFe2 (Fd-3m): saturation moment per atom 1.12 μB (4.2 K, saturation magnetization)."], "structure": {"cell": {"a": 4.983, "c": 8.105}, "sites": [["Hf", "4f", "1/3", "2/3", 0.0614], ["Fe", "2a", 0, 0, 0], ["Fe", "6h", 0.8323, 0.6646, 0.25]], "relaxed_in": "r²SCAN", "starting_structure": "a calculated one from the Materials Project"}, "ground_state": {"method": "r²SCAN", "program": "dft", "energy_above_hull_meV_per_atom": 12}, "notes_on_the_results": {"notes": ["By their coarse meshes of k-points, the list's energies can be several meV off.", "The crystal lies 12 meV per atom above another structure of this formula, one from the Materials Project in space group Fd-3m.", "This is the lowest state found from 12 collinear starts. The list's distances and energies, per Fe, are from rougher runs with fewer k-points, on the structure relaxed from parallel spins. With the two compared states relaxed and with the full k-points, the best other state whose large spins aren't parallel lies 141 meV per Fe higher. The list leaves out further states, from +191 up."]}}